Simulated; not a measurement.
{"formula": "MgNbPd6", "space_group": "P4/mmm", "property": "electric field gradients and quadrupole couplings", "method": {"name": "r²SCAN", "program": "our DFT code", "known_error": "In our tests on 74 crystals, 83 quadrupole couplings of various elements lay typically 10% from the measured ones, and within 25% four times in five, though small ones can be far off."}, "notes": ["The gradients are for atoms at rest. Vzz is the tensor's principal value of largest size. A coupling is the size of eQVzz/h, for the isotope's tabulated quadrupole moment Q (Stone, IAEA, INDC(NDS)-0833, 2021). A site's number counts its element's sites in the structure's order."], "caution": "Some of these results are doubtful; see the notes after them.", "values": {"sites": {"Mg": {"Vzz_1e21_V_per_m2": 0.26, "asymmetry": 0.0, "isotope": "25Mg", "quadrupole_coupling_size_MHz": 1.27, "highest_NQR_line_MHz": 0.38}, "Nb": {"Vzz_1e21_V_per_m2": -0.64, "asymmetry": 0.0, "Vzz_axis": "along c", "isotope": "93Nb", "quadrupole_coupling_size_MHz": 4.93, "highest_NQR_line_MHz": 0.822}, "Pd1": {"Vzz_1e21_V_per_m2": -4.34, "asymmetry": 0.0, "isotope": "105Pd", "quadrupole_coupling_size_MHz": 69.3, "highest_NQR_line_MHz": 20.8}, "Pd2": {"Vzz_1e21_V_per_m2": -9.92, "asymmetry": 0.0, "isotope": "105Pd", "quadrupole_coupling_size_MHz": 158, "highest_NQR_line_MHz": 47.5}, "Pd3": {"Vzz_1e21_V_per_m2": -7.82, "asymmetry": 0.16, "isotope": "105Pd", "quadrupole_coupling_size_MHz": 125, "highest_NQR_line_MHz": 37.3}}}, "structure": {"cell": {"a": 3.944, "c": 7.827}, "sites": [["Mg", "1a", 0, 0, 0], ["Nb", "1b", 0, 0, 0.5], ["Pd", "1c", 0.5, 0.5, 0], ["Pd", "1d", 0.5, 0.5, 0.5], ["Pd", "4i", 0, 0.5, 0.2564]], "relaxed_in": "r²SCAN", "starting_structure": "a calculated one from the Open Quantum Materials Database"}, "ground_state": {"method": "r²SCAN", "program": "our DFT code", "energy_above_hull_meV_per_atom": 0, "magnetic_order": "none"}, "notes_on_the_results": {"notes": ["At Nb, a coarser mesh of k-points changes the gradient by 9%.", "By Löwdin's projections, Nb's d orbitals hold 4.03 electrons, and dxy + dx²−y² − (dxz + dyz)/2 − dz² is −0.02, with z along the axis of Vzz. These counts move charge from anions to cations, so they compare only between sites with like neighbours, and to about 0.03 electron. A positive imbalance makes Vzz more positive, but uneven p orbitals, which aren't counted, often outweigh it.", "The gradient at Pd1, Pd2 and Pd3 is what is left of large parts that cancel. In our repeats of gradients over 0.3 × 10²¹ V/m² that passed our other checks, our DFT code's and VASP's sizes differed by over a quarter at 3 of 36 sites of Pd and 12 of 55 of Pt.", "At Mg, Pd1, Pd2 and Pd3, a coarser mesh of k-points may change the gradient by up to a quarter, or by 0.04 × 10²¹ V/m² where it is small."]}, "run_times": {"this_property": ["Our DFT code, r²SCAN single point with electric field gradients (8 atoms, 3,150 k-points): 13 s on 16 vCPUs (AMD EPYC).", "Our DFT code, r²SCAN single point with electric field gradients (8 atoms, 1,536 k-points): 27 s on 4 vCPUs (AMD EPYC).", "Our DFT code, r²SCAN single point (8 atoms, 810 k-points): 31 s on 4 vCPUs (AMD EPYC).", "Together these used 7.3 vCPU-minutes."]}}